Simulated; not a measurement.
{"formula": "FeCo4Al5", "space_group": "P4/mmm", "property": "altermagnetism and spin splitting", "method": {"name": "r²SCAN", "program": "dft", "known_error": "Its classing of a given order agreed with a second analysis for all 137 antiferromagnets in our tests, so it is as sure as the calculated order and structure."}, "notes": ["The remaining notes are on the crystal's structure and ground state.", "r²SCAN puts the magnetic metals Cr, Fe and Co too low in energy beside many of their compounds, so one that has been made can seem unstable, most of all where that element is among its competing phases.", "r²SCAN can give a metal moments that are too large, or that the real one lacks, and can choose the wrong order."], "structure": {"cell": {"a": 2.799, "c": 14.821}, "sites": [["Fe", "1a", 0, 0, 0], ["Co", "2g", 0, 0, 0.2074], ["Co", "2g", 0, 0, 0.4026], ["Al", "1d", 0.5, 0.5, 0.5], ["Al", "2h", 0.5, 0.5, 0.1091], ["Al", "2h", 0.5, 0.5, 0.3045]], "relaxed_in": "r²SCAN", "starting_structure": "a calculated one from the Open Quantum Materials Database"}, "values": {"is_altermagnet": false, "largest_spin_moment_within_a_sphere_μB": 2.08}, "ground_state": {"method": "r²SCAN", "program": "dft", "energy_above_hull_meV_per_atom": 7, "magnetic_order": "antiferromagnetic"}, "notes_on_the_results": {"notes": ["In the calculated order, spins are opposed in all of the Co1–Co1 pairs at 2.80 Å and in all of the Co2–Co2 pairs at 2.80 Å. An element's sites are numbered as they come in the structure. The real crystal's pattern can be another.", "It isn't an altermagnet, since a translation takes one spin's atoms to the other's, which makes the two spins' bands the same at every k-point. None of the orders that were searched is one."]}}